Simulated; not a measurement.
{"formula": "FeCo5Al6", "space_group": "Cmmm", "property": "surface energy and work function", "of": {"face": "(0 0 1)", "terminations": ["FeCo2, with 3 Al at 1.40 Å beneath it as cut", "3 Al, with 3 Co at 1.43 Å beneath it as cut"]}, "method": {"name": "r²SCAN on a slab", "program": "dft"}, "notes": ["The cut breaks 33.4 Co–Al (2.44 to 2.45 Å), 16.7 Fe–Al (2.43 to 2.44 Å), 12.5 Al–Al (2.80 to 2.81 Å), 8.4 Co–Co (2.83 Å) and 4.2 Fe–Co (2.83 Å) bonds per nm², for the two new faces together.", "The slab's two sides differ, so its energy and stress are their means, and any pair of numbers is in the order of the terminations.", "The slab is bare and stoichiometric. A learned potential (PET-OMat) chose its cut and starting positions, from which r²SCAN relaxed it, with its middle held.", "The remaining notes are on the crystal's structure and ground state.", "r²SCAN puts the magnetic metals Cr, Fe and Co too low in energy beside many of their compounds, so one that has been made can seem unstable, most of all where that element is among its competing phases."], "caution": "Some of these results are doubtful; see the notes after them.", "values": {"mean_surface_energy_J_per_m2": null, "work_function_eV": null}, "structure": {"cell": {"a": 3.995, "b": 11.985, "c": 5.653}, "sites": [["Fe", "2a", 0, 0, 0], ["Co", "2d", 0, 0, 0.5], ["Co", "4i", 0, 0.3319, 0], ["Co", "4j", 0, 0.3323, 0.5], ["Al", "4l", 0, 0.5, 0.2474], ["Al", "8n", 0, 0.1656, 0.2482]], "relaxed_in": "r²SCAN", "starting_structure": "a calculated one from the Alexandria database", "slab": {"atoms": 24, "thickness_A": 11.3, "surface_cell": {"a": 3.99, "b": 6.32, "gamma": 108.4}}}, "ground_state": {"method": "r²SCAN", "program": "dft", "energy_above_hull_meV_per_atom": 9, "magnetic_order": "ferrimagnetic", "kind_of_order_is_decided_in_this_method": false}, "notes_on_the_results": {"notes": ["Those differ slightly, which adds to the error of any difference between the runs, and can by itself fail a check.", "The slab, or the cell that it's set against, may not have kept the crystal's state of spins and orbitals. So its figures are unreliable, and none is given as a value.", "The remaining notes are on the crystal's structure and ground state.", "The magnetic order is undecided, since the lowest states are too close to rank with confidence. DFT often gives a metal weak moments that the real one lacks, so this one's may not be real."], "on_the_method": {"known_error": "None applies, since it gives no value."}}, "run_times": {"this_property": ["The learned potential PET-OMat, first guess at the structure, which DFT may not use (12 atoms): 8 s on 4 vCPUs (AMD EPYC).", "The learned potential PET-OMat, screening and relaxations of candidate slabs, 4 runs: from 21 s (at most 96 atoms, 1 face) to 4.2 min (at most 96 atoms, 13 faces) on 16 vCPUs (AMD EPYC), summing to 6.4 min.", "r²SCAN relaxation in a fixed cell, 4 runs (spin-polarised, cell with vacuum): from 55 s (24 atoms, 70 k-points, 5 steps) to 6.1 min (72 atoms, 28 k-points, 8 steps) on 16 vCPUs (AMD EPYC), summing to 11 min.", "r²SCAN single point, 7 runs (spin-polarised): from 51 s (12 atoms, 2,352 k-points) to 4.6 min (12 atoms, 1,650 k-points) on 16 vCPUs (AMD EPYC), summing to 15 min.", "r²SCAN single point (24 atoms, 196 k-points, spin-polarised, cell with vacuum): 5.0 min on 16 vCPUs (AMD EPYC).", "Together these used 9.9 vCPU-hours.", "These runs were for 4 cuts of its faces together."]}}